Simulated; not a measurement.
{"formula": "CoGe", "space_group": "Pnma", "property": "band gap", "method": {"name": "HSE06, without phonons or spin–orbit coupling", "program": "dft", "known_error": "In our tests on 44 magnetic insulators of 3d metals, HSE06 missed the measured gap, mostly an edge of absorption, by 0.7 eV on average, and was usually too wide."}, "notes": ["HSE06's band edges were sought on its k-mesh, at points where the ground state's bands lie at or near their edges, and where its own levels pointed to a narrower gap. So a place that symmetry doesn't fix is usually taken from those bands, and is only rough.", "HSE06 can open a false gap in a magnetic chalcogenide, pnictide or intermetallic compound of V, Cr, Fe, Co or Ni that is really a metal, or make a real gap far too wide: in one of our tests three times the measured one.", "Coordinates of k are in the reciprocal axes of the conventional cell.", "The remaining notes are on the crystal's structure and ground state.", "r²SCAN can choose the wrong magnetic order, or give one to a crystal that really has none."], "caution": "The crystal's structure or ground state is in some doubt; see the notes after the results.", "structure": {"cell": {"a": 5.472, "b": 3.121, "c": 6.115}, "sites": [["Co", "4c", 0.0026, 0.25, 0.1984], ["Ge", "4c", 0.1947, 0.25, 0.5659]], "relaxed_in": "r²SCAN", "starting_structure": "a calculated one from the Alexandria database"}, "values": {"band_gap_eV": 1.15, "gap_type": "indirect", "valence_top_at": "near k = (0, 0.29, 0)", "conduction_bottom_at": "near k = (0.5, 0.33, 0.33)", "least_direct_gap_eV": 1.23, "least_direct_gap_at": "near k = (0, 0.29, 0)"}, "measured": ["Measured on CoGe (P213): band gap 0 eV (metallic, no gap)."], "ground_state": {"method": "r²SCAN", "program": "dft", "energy_above_hull_meV_per_atom": 0, "band_gap_eV": 0.17, "magnetic_order": "antiferromagnetic"}, "notes_on_the_results": {"notes": ["The remaining notes are on the crystal's structure and ground state.", "One compound that might be among its lowest competing phases, Co₁₉Ge₁₂ (structure by analogy, space group C2, with 31 atoms in its primitive cell), went uncalculated, so the energy above the hull may be too low.", "Calculated moments can open a gap as narrow as this crystal's in one that is really a metal, as r²SCAN's do in TaSe₂, though a real gap may also be wider."]}, "run_times": {"this_property": ["HSE06 single point with band energies (8 atoms, 72 k-points, bands at 4 k-points, spin-polarised): 1.7 min on 16 vCPUs (AMD EPYC)."]}}